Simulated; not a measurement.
{"formula": "Zr3PdPt2Al3", "space_group": "P-62m", "property": "plasma frequency and Fermi velocity", "method": {"name": "r²SCAN", "program": "The DFT code and BoltzTraP2 26.3.1", "known_error": "In our tests on 28 metals, its plasma frequencies missed the measured ones by 13% in the median and were mostly too high, most of all in the magnets Fe and FeSn, at 1.7 and 2.6 times the measured."}, "notes": ["BoltzTraP2 interpolated the bands from 273 irreducible k-points. The sums over the Fermi surface are at 300 K, without spin–orbit coupling. The plasma frequency is Drude's, unscreened. All electrons are taken to have one mean free path λ, which isn't calculated. Correlations that make electrons heavier are left out."], "caution": "Some of these results are doubtful; see the notes after them.", "values": {"plasma_frequency_eV": 3.06, "rms_fermi_velocity_1e5_m_per_s": 5.15, "resistivity_times_mean_free_path_1e-16_ohm_m2": 27.6, "lowest_plasma_frequency_eV": 0.91, "highest_plasma_frequency_eV": 5.14, "resistivity_times_mean_free_path_along_best_axis_1e-16_ohm_m2": 9.79, "resistivity_times_mean_free_path_along_worst_axis_1e-16_ohm_m2": 297}, "structure": {"cell": {"a": 7.14, "c": 3.613}, "sites": [["Zr", "3f", 0.406, 0, 0], ["Pd", "1a", 0, 0, 0], ["Pt", "2d", "1/3", "2/3", 0.5], ["Al", "3g", 0.7447, 0, 0.5]], "relaxed_in": "r²SCAN", "starting_structure": "a calculated one from the Open Quantum Materials Database"}, "ground_state": {"method": "r²SCAN", "program": "dft", "energy_above_hull_meV_per_atom": 0, "magnetic_order": "none"}, "notes_on_the_results": {"notes": ["The plasma frequency is 0.91 eV in the ab plane and 5.14 along c, with a root mean square of 3.06. On their own k-mesh, these sums have 0.24 states per eV and atom at the Fermi level.", "The resistivity times λ is 297 × 10⁻¹⁶ Ω m² in the ab plane and 9.79 along c, with a harmonic mean of 27.6.", "Its free electrons move almost only along one direction. Such a metal often opens a gap by a Peierls distortion, which needs a larger cell or less symmetry than the relaxation allows."]}, "run_times": {"this_property": ["r²SCAN single point with band energies, 2 runs (9 atoms, 396 k-points): 19 s (bands at 56 k-points) and 32 s (bands at 120 k-points) on 4 vCPUs (AMD EPYC).", "r²SCAN single point with band energies, 3 runs (9 atoms, 396 k-points): from 12 s (bands at 273 k-points) to 19 s (bands at 320 k-points) on 16 vCPUs (AMD EPYC), summing to 45 s.", "BoltzTraP2, band interpolation and Boltzmann transport, 3 runs (9 atoms, 5 bands): from 3 s (56 irreducible k-points) to 5 s (273 irreducible k-points) on 4 vCPUs (AMD EPYC), summing to 12 s.", "Together these used 16 vCPU-minutes."]}}